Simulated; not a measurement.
{"formula": "BaAl(BO3)F2", "space_group": "P-62c", "property": "point defect", "of": {"defect": "Ba vacancy"}, "method": {"name": "HSE06 supercell at one k-point, with the atoms held where r²SCAN left them after a search in PBEsol, and corrected for its size", "program": "VASP 6.6.1, with our DFT code for the band gap and the permittivities, and pydefect 0.10.1 for the correction", "known_error": "This sort of defect wasn't checked systematically, but donors' levels deeper than 0.1 eV were 0.3 eV from measured ones on average, and anion vacancies' 0.5 eV; it binds localised holes less deeply than our study in r²SCAN, by up to 2 eV in the widest gaps."}, "notes": ["Charges from +4 to −2 were calculated, in a supercell of 64 atoms whose images lie 9.8 Å apart. There, at one mean-value k-point, away from Γ, VASP relaxed 30 defect structures with PBEsol, and then, with r²SCAN, the best at each charge that the defect held. A relaxation stops, often at its first step in the second functional, once it is predicted to gain under 4 meV more in the first or 8 meV in the second, and that gain is counted. One that runs out of steps may have up to 50 meV left. The size correction (after Kumagai and Oba) uses a static permittivity of 8.7 to 9.3 by axis.", "Only the nearest neighbours are listed, so longer bonds may be left out.", "The remaining notes are on the crystal's structure and ground state.", "The gap in r²SCAN is typically 20 to 30% too narrow, by our tests."], "caution": "Some of these results are doubtful; see the notes after them.", "values": {"host_band_gap_eV": 8.3, "stable_charges": [2, 1, -2], "further_charges_may_be_stable": true, "transition_levels": [{"charges": "+2/+1", "above_valence_band_eV": 0.04, "below_conduction_band_eV": 8.26}, {"charges": "+1/-2", "above_valence_band_eV": 1.25, "below_conduction_band_eV": 7.05}]}, "structure": {"cell": {"a": 4.887, "c": 9.373}, "sites": [["Ba", "2a", 0, 0, 0], ["Al", "2c", "1/3", "2/3", 0.25], ["B", "2d", "2/3", "1/3", 0.25], ["O", "6h", 0.3829, 0.0555, 0.25], ["F", "4f", "1/3", "2/3", 0.0538]], "relaxed_in": "r²SCAN", "starting_structure": "a measured one from the Crystallography Open Database"}, "ground_state": {"method": "r²SCAN", "program": "our DFT code", "energy_above_hull_meV_per_atom": 0, "magnetic_order": "none"}, "notes_on_the_results": {"notes": ["VASP then ran HSE06 on five of the defect's structures and on the perfect cell, with the atoms held. Those are the states that were stable in r²SCAN or might become so, and the hybrid hasn't tested any other charge. The valence-band top is the perfect cell's highest level, moved by r²SCAN's step from its k-point to the true top, and the gap of 8.3 eV is HSE06's by our DFT code.", "A hybrid can put a charge's structures and spins in another order than r²SCAN does, and tends to favour bonds between anions. So any other one that r²SCAN had relaxed was to be repeated too, if by r²SCAN's differences of energy it would come within 0.2 eV of being stable in HSE06, within 0.5 eV at a charge that HSE06 hadn't yet run, or within 0.8 eV where it has more such bonds than r²SCAN's choice. One such state at a charge of +3 was left out, since r²SCAN holds its carriers only loosely. It may be stable all the same. No other came so near.", "As the Fermi level rises through the gap, the defect's charge goes from +2 to +1, then −2. (+2/+1) lies 0.04 eV above the valence-band top and 8.26 eV below the conduction-band bottom. (+1/−2) lies 1.25 eV above the valence-band top and 7.05 eV below the conduction-band bottom. It takes more than one electron at once (negative U), and there the charge 0 lies 0.70 eV higher and −1 lies 0.06 eV higher.", "At a charge of −2, its 6 nearest F (at first 2.87 Å away) move about 0.15 Å outwards, and its 6 nearest O (at first 2.93 Å away) move about 0.1 Å outwards. At a charge of +1, with one unpaired electron and 81% of the atoms' spin on one O, one O atom nearby moves 2.6 Å, into the empty site, and then has 1 O at 1.37 Å. At a charge of +2, one O atom nearby moves 2.5 Å, and then has 2 O at 1.46 to 1.52 Å.", "At a charge of +2, HSE06 leaves a force of 1.1 eV/Å, net of any in the perfect cell, on an atom, so that state might gain up to some tenths of an eV by relaxing. With self-interaction taken out, the study in r²SCAN traps a hole 2.28 eV from the valence-band top, at a charge of −1. Methods can differ by half an eV or more on such a carrier, even on one structure.", "Where this defect's charge is +2 or +1, an atom has left its site, or a carrier lies some way off, so the defect has no clear centre. The size correction's point charge is then put at whichever of several places, among the defect's parts, makes the correction largest. One point charge describes so extended a defect only roughly, so those energies and their levels are less sure.", "At a charge of +4 and +2 at least one starting structure didn't settle, or rearranged the whole cell, and is left out. At a charge of 0 or above, the vacancy's holes can bond the anions around it in many ways. So further starting structures brought those anions together, or moved one towards the empty site. The most promising new structures, if any, were also relaxed in r²SCAN, and count where it finds them clearly lower. A still lower one isn't ruled out. That near the valence-band top, and at so high a charge, (+2/+1) may not lie in the gap at all, given the error of the correction for the cell's size.", "In the study in r²SCAN, the last hole at a charge of +2 is bound hardly more deeply, if at all, than one that traps itself in the perfect crystal, which gains 1.19 eV with its self-interaction avoided. So it may belong or pass to the host, and that charge may not be stable. HSE06 often makes so wide a gap too narrow, by a few tenths of an eV or, in the widest, by over 2 eV, so levels may lie further from one edge or both than is given, and one just inside the true gap may be missed.", "The remaining notes are on the crystal's structure and ground state.", "The crystal's relaxation began in space group P-6 with 16 atoms in the primitive cell, and ended within 0.03 Å of the higher symmetry of space group P-62c."]}, "run_times": {"this_property": ["Our DFT code, r²SCAN single point (16 atoms, 75 k-points): 14 s on 4 vCPUs (AMD EPYC).", "Our DFT code, HSE06 single point with band energies (16 atoms, 32 k-points, bands at 2 k-points): 30 s on 16 vCPUs (AMD EPYC).", "Our DFT code, r²SCAN single point with band energies (16 atoms, 108 k-points, bands at 4 k-points): 13 s on 4 vCPUs (AMD EPYC).", "Our DFT code, r²SCAN DFPT Γ-point phonons, permittivity and Born charges with their ground state (16 atoms, 75 k-points, further k-points of its own for the field's response): 26 s on 16 vCPUs (AMD EPYC).", "pydefect, finite-size charge corrections, 34 runs: 1 to 4 s each on 4 vCPUs (AMD EPYC), summing to 84 s.", "Its runs, timed or not, include those on the perfect crystal, and the semilocal search for the defect's structures."]}}